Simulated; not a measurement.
{"formula": "MgFe4B4", "space_group": "P4_2/n", "property": "plasma frequency and Fermi velocity", "method": {"name": "r²SCAN", "program": "The DFT code and BoltzTraP2 26.3.1", "known_error": "In our tests on 28 metals, its plasma frequencies missed the measured ones by 13% in the median and were mostly too high, most of all in the magnets Fe and FeSn, at 1.7 and 2.6 times the measured."}, "notes": ["BoltzTraP2 interpolated the bands from 216 irreducible k-points. The sums over the Fermi surface are at 300 K, without spin–orbit coupling. The plasma frequency is Drude's, unscreened. All electrons are taken to have one mean free path λ, which isn't calculated. Correlations that make electrons heavier are left out.", "These are the figures of the magnetic order that is given, and can change much with that order.", "The remaining notes are on the crystal's structure and ground state.", "r²SCAN puts the magnetic metals Cr, Fe and Co too low in energy beside many of their compounds, so one that has been made can seem unstable, most of all where that element is among its competing phases.", "r²SCAN can give a metal moments that are too large, or that the real one lacks, and can choose the wrong order."], "caution": "Some of these results are doubtful; see the notes after them.", "values": {"plasma_frequency_eV": 0.53, "rms_fermi_velocity_1e5_m_per_s": 0.9, "resistivity_times_mean_free_path_1e-16_ohm_m2": 175, "lowest_plasma_frequency_eV": 0.48, "highest_plasma_frequency_eV": 0.56, "resistivity_times_mean_free_path_along_best_axis_1e-16_ohm_m2": 161, "resistivity_times_mean_free_path_along_worst_axis_1e-16_ohm_m2": 210}, "structure": {"origin_choice": 2, "cell": {"a": 6.798, "c": 3.898}, "sites": [["Mg", "2a", 0.25, 0.25, 0.25], ["Fe", "8g", 0.1193, 0.6246, 0.1293], ["B", "8g", 0.0669, 0.9278, 0.1363]], "relaxed_in": "r²SCAN", "starting_structure": "a calculated one from the Alexandria database"}, "ground_state": {"method": "r²SCAN", "program": "dft", "energy_above_hull_meV_per_atom": 82, "magnetic_order": "antiferromagnetic"}, "notes_on_the_results": {"notes": ["The plasma frequency is 0.56 eV in the ab plane and 0.48 along c, with a root mean square of 0.53. On their own k-mesh, these sums have 0.13 states per eV and atom at the Fermi level.", "The resistivity times λ is 161 × 10⁻¹⁶ Ω m² in the ab plane and 210 along c, with a harmonic mean of 175.", "In this method it has few carriers, whose number rests on a slight overlap of the bands, so these figures are only rough."]}, "run_times": {"this_property": ["r²SCAN single point with band energies, 7 runs (36 atoms, 256 k-points, spin-polarised): from 38 s (bands at 94 k-points) to 6.7 min (bands at 216 k-points) on 16 vCPUs, summing to 15 min.", "BoltzTraP2, band interpolation and Boltzmann transport, 3 runs (36 atoms, 20 bands): from 7 s (32 irreducible k-points) to 8 s (216 irreducible k-points) on 4 vCPUs (AMD EPYC), summing to 22 s.", "Together these used 4.0 vCPU-hours."]}}